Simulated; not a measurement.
{"formula": "SrCaGaAl", "space_group": "Amm2", "property": "plasma frequency and Fermi velocity", "method": {"name": "r²SCAN", "program": "The DFT code and BoltzTraP2 26.3.1", "known_error": "In our tests on 28 metals, its plasma frequencies missed the measured ones by 13% in the median and were mostly too high, most of all in the magnets Fe and FeSn, at 1.7 and 2.6 times the measured."}, "notes": ["BoltzTraP2 interpolated the bands from 268 irreducible k-points. The sums over the Fermi surface are at 300 K, without spin–orbit coupling. The plasma frequency is Drude's, unscreened. All electrons are taken to have one mean free path λ, which isn't calculated. Correlations that make electrons heavier are left out."], "values": {"plasma_frequency_eV": 3.25, "rms_fermi_velocity_1e5_m_per_s": 4.48, "resistivity_times_mean_free_path_1e-16_ohm_m2": 22.0, "lowest_plasma_frequency_eV": 2.62, "highest_plasma_frequency_eV": 3.64, "resistivity_times_mean_free_path_along_best_axis_1e-16_ohm_m2": 17.2, "resistivity_times_mean_free_path_along_worst_axis_1e-16_ohm_m2": 31.8}, "structure": {"cell": {"a": 4.388, "b": 4.672, "c": 11.759}, "sites": [["Sr", "2a", 0, 0, 0], ["Ca", "2b", 0.5, 0, 0.2821], ["Ga", "2b", 0.5, 0, 0.5898], ["Al", "2a", 0, 0, 0.7054]], "relaxed_in": "r²SCAN", "starting_structure": "a calculated one from the Alexandria database"}, "ground_state": {"method": "r²SCAN", "program": "dft", "energy_above_hull_meV_per_atom": 41, "magnetic_order": "none"}, "notes_on_the_results": {"notes": ["The plasma frequency is 3.64 eV along a, 3.41 along b and 2.62 along c, with a root mean square of 3.25. On their own k-mesh, these sums have 0.61 states per eV and atom at the Fermi level.", "The resistivity times λ is 17.2 × 10⁻¹⁶ Ω m² along a, 21.4 along b and 31.8 along c, with a harmonic mean of 22.0."]}, "run_times": {"this_property": ["r²SCAN single point with band energies, 3 runs (4 atoms, 420 k-points): from 16 s (bands at 112 k-points) to 27 s (bands at 320 k-points) on 4 vCPUs (AMD EPYC), summing to 64 s.", "BoltzTraP2, band interpolation and Boltzmann transport, 2 runs (4 atoms, 5 bands): 3 s (112 irreducible k-points) and 4 s (268 irreducible k-points) on 4 vCPUs (Intel Xeon).", "Together these used 4.7 vCPU-minutes."]}}